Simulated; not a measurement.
{"formula": "Mg2PdSi", "space_group": "P6_3/mmc", "property": "band gap", "method": {"name": "HSE06, without phonons or spin–orbit coupling", "program": "dft", "known_error": "In our tests HSE06 closed several narrow gaps, of up to 0.3 eV, and an optical one of 0.75 eV. A zero can also be false where the real crystal has a lower symmetry."}, "structure": {"cell": {"a": 4.286, "c": 8.607}, "sites": [["Mg", "4f", "1/3", "2/3", 0.586], ["Pd", "2c", "1/3", "2/3", 0.25], ["Si", "2b", 0, 0, 0.25]], "relaxed_in": "r²SCAN", "starting_structure": "a calculated one from the Alexandria database"}, "values": {"band_gap_eV": 0.0}, "ground_state": {"method": "r²SCAN", "program": "dft", "energy_above_hull_meV_per_atom": 39, "band_gap_eV": 0.0, "magnetic_order": "none"}, "run_times": {"this_property": ["HSE06 single point with band energies (8 atoms, 196 k-points, bands at 4 k-points): 27 s on 16 vCPUs (AMD EPYC)."]}}